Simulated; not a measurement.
{"formula": "InAl3As4", "space_group": "P-43m", "property": "Seebeck coefficient against doping and temperature", "of": {"carriers": "electrons"}, "method": {"name": "Boltzmann equation at a constant relaxation time, on HSE06's bands with spin–orbit coupling, as our own script fitted them to its levels and r²SCAN's", "program": "The DFT code and BoltzTraP2 26.3.1"}, "notes": ["BoltzTraP2 interpolated the bands from 142 k-points that symmetry leaves distinct, and misses further points near the edges by about 2 meV.", "Each mass is that of one parabolic band with as many electrons and the same conductivity or Seebeck coefficient.", "While one sign of carrier conducts, the coefficient depends on how the relaxation time changes with energy, and not on its length. The second set of values has scattering in proportion to the density of states, which in doped crystals missed measurements by more, nearly always falling short, and sometimes had the wrong sign.", "Doping only moves the Fermi level in the static crystal's bands, which is crude at 10²¹ per cm³. Phonon drag and polarons are left out, and whether the crystal can be so doped or so heated isn't calculated.", "The remaining notes are on the crystal's structure and ground state.", "The gap in r²SCAN is typically 20 to 30% too narrow, by our tests."], "caution": "Some of these results are doubtful; see the notes after them.", "values": {"net_doping_per_cm3": [1e+18, 1e+19, 1e+20, 1e+21], "seebeck_coefficient_microvolt_per_K": {"300 K": [-478, -284, -119, -39], "600 K": [-582, -386, -201, -78], "900 K": [-648, -451, -261, -115]}, "seebeck_coefficient_with_scattering_by_density_of_states_microvolt_per_K": {"300 K": [-424, -230, -74, -18], "600 K": [-514, -318, -138, -37], "900 K": [-572, -375, -188, -58]}, "conductivity_over_relaxation_time_1e18_per_ohm_m_s": {"300 K": [0.064, 0.64, 6.8, 65], "600 K": [0.066, 0.66, 6.7, 65], "900 K": [0.066, 0.66, 6.6, 65]}, "fermi_level_above_the_conduction_band_bottom_eV": {"300 K": [-0.08, -0.01, 0.08, 0.34], "600 K": [-0.21, -0.09, 0.05, 0.33], "900 K": [-0.37, -0.19, 0.01, 0.31]}, "conductivity_mass_in_electron_masses": {"300 K": [0.44, 0.44, 0.42, 0.43], "600 K": [0.43, 0.43, 0.42, 0.43], "900 K": [0.42, 0.42, 0.42, 0.43]}, "seebeck_mass_in_electron_masses": {"300 K": [0.89, 0.89, 0.96, 1.3], "600 K": [1.0, 1.0, 1.0, 1.4], "900 K": [1.1, 1.1, 1.1, 1.4]}, "highest_power_factor_over_relaxation_time_1e10_W_per_m_K2_s": {"300 K": 10, "600 K": 40, "900 K": 86}, "doping_at_that_power_factor_per_cm3": {"300 K": 1e+21, "600 K": 1e+21, "900 K": 1e+21}, "seebeck_coefficient_at_that_power_factor_microvolt_per_K": {"300 K": -39, "600 K": -78, "900 K": -115}, "with_a_coefficient_of_at_least_100_microvolt_per_K": {"highest_power_factor_over_relaxation_time_1e10_W_per_m_K2_s": {"300 K": 9.8, "600 K": 37}, "doping_at_that_power_factor_per_cm3": {"300 K": 1e+20, "600 K": 5e+20}, "seebeck_coefficient_at_that_power_factor_microvolt_per_K": {"300 K": -101, "600 K": -102}}, "gap_of_these_bands_eV": 2.04}, "structure": {"cell": {"a": 5.78}, "sites": [["In", "1a", 0, 0, 0], ["Al", "3c", 0, 0.5, 0.5], ["As", "4e", 0.2606, 0.2606, 0.2606]], "relaxed_in": "r²SCAN", "starting_structure": "an ordered model of a disordered alloy, made by putting other elements into a structure from the Materials Project or the Crystallography Open Database and relaxing it with the learned potential PET-OMat"}, "ground_state": {"method": "r²SCAN", "program": "dft", "energy_above_hull_meV_per_atom": 11, "magnetic_order": "none"}, "notes_on_the_results": {"notes": ["The bands are r²SCAN's, corrected by a fit to HSE06's own levels at 42 k-points. Near the edges the fit misses a point that is left out of it by about 4 meV, on average.", "The bands have a gap of 2.04 eV, against a gap of 1.77 eV in r²SCAN with spin–orbit coupling.", "Within 0.3 eV of their bottom, the conduction bands have minima at a point near k = (0.04, 0, 0) (one valley), at Γ (one valley, shared by 2 bands, 0.05 eV higher), at R (one valley, 0.14 eV higher) and at Γ (one valley, 0.22 eV higher). Here k is in the reciprocal axes of the conventional cell. Valleys with a barrier of under 15 meV between them count as one.", "The highest power factor is sought among the dopings of 10¹⁷ to 10²¹ per cm³ that give the coefficient the carriers' own sign, and leave the Fermi level within 0.5 eV of the gap. At 300, 600 and 900 K it is still rising at one of those limits. At 300 and 600 K its coefficient is under 100 μV/K in size, so the carriers' own conduction of heat would leave a poor thermoelectric."], "on_the_method": {"known_error": "In our only tests with gaps over 1 eV in r²SCAN, on three oxides and TiCoSb, whose gaps reach 2.2 eV, it fell short of all 14 measured coefficients, typically by a third."}}, "run_times": {"this_property": ["r²SCAN+SOC single point with band energies, 3 runs (8 atoms, 54 k-points): from 12 s (bands at 2 k-points) to 23 s (bands at 19 k-points) on 4 vCPUs, summing to 49 s.", "r²SCAN+SOC single point with band energies, 2 runs (8 atoms, 54 k-points): 17 s (bands at 67 k-points) and 19 s (bands at 82 k-points) on 16 vCPUs (AMD EPYC).", "Gaussian-process model of a hybrid's correction to the bands, 3 runs: 2 s each on 4 vCPUs (AMD EPYC), summing to 6 s.", "HSE06+SOC single point with band energies, 2 runs (8 atoms, 3×3×3 k-mesh, light settings): 2.4 min (bands at 21 k-points) and 2.9 min (bands at 17 k-points) on 16 vCPUs (AMD EPYC).", "BoltzTraP2, band interpolation and Boltzmann transport (8 atoms, 24 bands, 142 irreducible k-points): 12 s on 4 vCPUs (AMD EPYC).", "BoltzTraP2, band interpolation and search for valleys (8 atoms, 24 bands, 142 irreducible k-points): 12 s on 4 vCPUs (AMD EPYC).", "Together these used 1.7 vCPU-hours."]}}